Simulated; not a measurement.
{"fragment": "PO", "formula": "PO", "face": "IrSi(011)", "about": "Part of a survey of atoms and small clusters of C, B, Si and P, some with N or O, which a precursor or co-reactant might leave in the thermal atomic layer deposition of IrSi on itself. The slab was cut from the crystal at rev-vdW-DF2's lattice (a = 5.556, b = 3.295, c = 6.265 Å), and is 7.4 Å thick, with its lowest 50% of atoms held and Si outermost. In rev-vdW-DF2 it had the lowest surface energy, by only 1 to 3%, of 38 endings of 9 low-index faces that aren't polar, each in its smallest cell, at chemical potentials midway between those of the film's equilibria with its two neighbouring solids. In rev-vdW-DF2's tests of this slab with Cl, CO and an adatom, a finer k-mesh than the energies' moved an energy of adsorption by up to 0.03 eV (1.6%), and more held layers by 0.07 eV (4.1%), where the percentages are of those energies' mean size.", "method": "Plane-wave PAW DFT. rev-vdW-DF2 made the structures and vibrations, from starts that learned potentials proposed, and r²SCAN+rVV10, optB88-vdW and RPBE are single points on those structures. optB88-vdW is close kin to rev-vdW-DF2, so their agreement shows little, and RPBE has no dispersion, so it binds large fragments too weakly. A star marks what is adsorbed. Each fragment is alone in its cell on a clean face, where a film that grows is crowded and rough. Energies are electronic, with no zero-point energy unless they say so. The slab is Ir48Si48, with its lowest 48 atoms held, in a cell of 1.57 nm² by 22.5 Å, with a dipole correction. Its k-mesh is 2×2 shifted for structures and 2×2 shifted for energies, which are extrapolated from a Gaussian smearing of 0.2 eV. Each energy had a search for lower electronic states. rev-vdW-DF2's also tested for a magnet, and the other methods have spin only where it found one. Free molecules and solids were relaxed in rev-vdW-DF2 too, in cells and meshes of their own, and each method has one cutoff for them and the slab. Atoms count as bonded within 1.22 times the sum of their covalent radii plus 0.1 Å, and hollows of different stacking aren't told apart. Wavenumbers are with the slab held still, so by the reduced mass the stretch of a bond to one of its atoms is too low, by up to about half where that atom is much the lighter.", "search": "The learned potential PET-MAD relaxed 40 starts, which were made by docking it at random sites. It then tried 16 changes to the lowest. Another learned potential relaxed 48 more starts. DFT relaxed 4 of the proposed structures.", "known_errors": ["Against 9 binding energies of H, O and small molecules on Ru, Rh and Ir, derived from measurements, the mean absolute error was 0.33 eV (29% of the mean size) in rev-vdW-DF2, 0.49 (43%) in r²SCAN+rVV10, 0.33 (29%) in optB88-vdW and 0.29 (25%) in RPBE. In rev-vdW-DF2, all of them were too strong. RPBE's error is mostly that of NH₃ and two alkanes, which it binds too weakly or not at all. In rev-vdW-DF2, 7 differences between them of over 0.2 eV (0.61 on average) were 25% off, and 100% had the right sign. So rev-vdW-DF2 missed our pass mark (0.2 eV and 25%, with differences under 50% off and 85% right in sign). Trends between faces are barely tested. No measured case had a halogen, a precursor or a large ligand, or was on Mo or a compound.", "No measured case had B, Si, P, a bare cluster or a C–C scission, and the error in an energy of formation grows with each atom.", "A random 75 early fragments were searched again, about three times as hard and from another seed. In rev-vdW-DF2 that found a state over 0.1 eV lower (3% of a mean formation energy) in 6 of them, by at most 0.8 eV. The larger ones among them had had about 50 to 65 starts on PET-MAD, where later ones have 112."], "formation_energy_eV": {"reaction": "H2O(g) + PH3(g) → PO* + 2.5 H2(g)", "rev-vdW-DF2": -1.91, "r²SCAN+rVV10": -1.95, "optB88-vdW": -1.93, "RPBE": -1.24, "range": "0.71 eV, 40% of their mean size (0.04 eV without RPBE)", "signs": "agree"}, "in_rev-vdW-DF2": {"bonded": "O to 1 Si; P to 2 Ir and 1 Si", "bonds_to_the_slab_Å": {"O1–Si(s)": [1.72], "P2–Ir(s)": [2.32, 2.41], "P2–Si(s)": [2.68]}, "own_bonds_Å": {"O1–P2": 1.68}, "bader_charge_e": -0.62, "bader_charges_e": {"O1": -1.49, "P2": 0.87}, "work_function_eV": {"clean": 4.95, "with_it": 5.09}, "d_band_centre_of_the_bonded_atoms_when_clean_eV": -2.1, "largest_move_of_a_slab_atom_Å": 0.29, "poses_and_their_eV_above_it_on_the_structures_mesh": [["O to 1 Si; P to 2 Ir and 1 Si", 0.0], ["O to 1 Si; P to 2 Ir and 1 Si", 0.31], ["O to 1 Si; P to 1 Ir and 2 Si", 0.52], ["O to 1 Si; P to 1 Ir and 2 Si", 0.53]], "structure_Å": "O1 0.00 0.00 1.63; P2 1.53 0.58 1.29; Si(s) -0.88 0.26 0.18; Ir(s) 1.07 1.52 -0.78; Ir(s) 3.03 -0.42 -0.32"}, "run_times": ["a search for a fragment's poses with the learned potential PET-MAD (98 atoms): 110 s on 16 vCPUs (AMD EPYC).", "relaxations with a learned potential, and not DFT (98 atoms): 3 s on one shared H100.", "rev-vdW-DF2 relaxation of a slab, 5 runs (96 to 98 atoms): 55 to 664 s each on 16 vCPUs (AMD EPYC, Intel Xeon).", "rev-vdW-DF2 single point on a slab, with a search for lower electronic states, 3 runs (96 to 98 atoms): 24 to 241 s each on 16 vCPUs (AMD EPYC).", "r²SCAN+rVV10 single point on a slab, with a search for lower electronic states, 2 runs (96 to 98 atoms): 126 to 230 s each on 16 vCPUs (AMD EPYC, Intel Xeon).", "optB88-vdW single point on a slab, with a search for lower electronic states, 2 runs (96 to 98 atoms): 24 to 48 s each on 16 vCPUs (AMD EPYC).", "RPBE single point on a slab, with a search for lower electronic states, 2 runs (96 to 98 atoms): 22 to 71 s each on 16 vCPUs (AMD EPYC, Intel Xeon).", "rev-vdW-DF2 force constants of an adsorbate by finite differences in the DFT code (98 atoms): 325 s on 16 vCPUs (AMD EPYC)."]}